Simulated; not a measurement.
{"formula": "Ag2Mo2O7", "space_group": "P-1", "property": "point defect", "of": {"defect": "Ta on Mo's site", "site": ["Mo", "2i", 0.2408, 0.7295, 0.0433]}, "method": {"name": "r²SCAN supercell at one k-point, searched from several starting structures in PBEsol, relaxed in VASP, given its energies by single points in our DFT code, corrected for its size, and set against HSE06's band edges", "program": "VASP 6.6.1 for the supercells' structures, with our DFT code for their energies, our DFT code for the band edges and the permittivity, and pydefect 0.10.1 for the correction", "known_error": "Twenty-four acceptors' levels were 0.26 eV from measured ones on average, and mostly too deep; formation energies were 0.5 eV off for Schottky and Frenkel pairs, nearly all in halides, and a like calculation of neutral oxygen vacancies was 0.8 eV off. All those tests but the oxygen vacancies' had VASP's energies for the supercells, and not our DFT code's. The cells weren't relaxed again in our DFT code, which would usually change the energies only slightly."}, "notes": ["Charges from +1 to −1 were calculated, in a supercell of 88 atoms whose images lie 10.0 Å apart. There, at one mean-value k-point, away from Γ, VASP relaxed eleven defect structures with PBEsol, and then, with r²SCAN, the best at each charge that the defect held. A relaxation stops, often at its first step in the second functional, once it is predicted to gain under 4 meV more in the first or 8 meV in the second, and that gain is counted. One that runs out of steps may have up to 50 meV left. The size correction (after Kumagai and Oba) uses a static permittivity of 10 to 24 by axis. Of two sites it is on the one that is lowest at a charge of −1, by 0.31 eV in PBEsol. Its other charges were started only there, and on another site its levels may differ.", "Where Ta has a partly filled d or f shell, its levels are less sure, since r²SCAN misplaces such a shell.", "Spin–orbit coupling is left out, though it is strong in the 5d shell of Ta, so any level or spin that involves that shell is less sure.", "The remaining notes are on the crystal's structure and ground state.", "r²SCAN puts Cu's and Ag's filled d levels too high, so such a compound's gap is typically 0.8 to 1.5 eV too narrow, and can close."], "caution": "Some of these results are doubtful; see the notes after them.", "structure": {"cell": {"a": 6.07, "b": 7.523, "c": 7.672, "alpha": 111.51, "beta": 92.5, "gamma": 113.14}, "sites": [["Ag", "2i", 0.2061, 0.2135, 0.2255], ["Ag", "2i", 0.2266, 0.7286, 0.5428], ["Mo", "2i", 0.2408, 0.7295, 0.0433], ["Mo", "2i", 0.3293, 0.3247, 0.7472], ["O", "2i", 0.075, 0.3789, 0.8928], ["O", "2i", 0.1388, 0.7502, 0.8383], ["O", "2i", 0.1669, 0.0537, 0.6667], ["O", "2i", 0.2501, 0.3902, 0.5647], ["O", "2i", 0.3571, 0.6409, 0.2682], ["O", "2i", 0.374, 0.9904, 0.2174], ["O", "2i", 0.4955, 0.3347, 0.0329]], "relaxed_in": "r²SCAN", "starting_structure": "a measured one from the Crystallography Open Database"}, "values": {"host_band_gap_eV": 3.08, "stable_charges": [0, -1], "transition_levels": [{"charges": "0/-1", "above_valence_band_eV": 0.97, "below_conduction_band_eV": 2.11}], "formation_energy_with_fermi_level_at_valence_band_top_eV": {"+1": 1.72, "0": 1.33, "-1": 2.31}, "formation_energy_with_fermi_level_in_mid_gap_eV": 0.76, "growth_for_these_energies": {"chemical_potentials_from_elements_at_0_K_eV": {"Ta": -8.79, "Mo": -5.88}, "in_equilibrium_with": ["elemental Ag", "solid Ag₄Mo₅O₁₇ (structure by analogy)", "solid Ta₁₂MoO₃₃ from the Materials Project"]}, "unpaired_electrons": {"0": 1, "-1": 0}}, "ground_state": {"method": "r²SCAN", "program": "our DFT code", "energy_above_hull_meV_per_atom": 0, "magnetic_order": "none"}, "notes_on_the_results": {"notes": ["Aligned by the mean electrostatic potential, HSE06's valence-band top lies 0.75 eV below r²SCAN's, and its conduction-band bottom 0.34 eV above r²SCAN's, whose gap is 2.00 eV with the supercell's settings. Unless it is said below, a deep level stays put while those edges move, so its depth changes by that edge's shift.", "The formation energies and levels are from single points in our DFT code with r²SCAN, at the same k-point, on the structures that VASP relaxed: the perfect cell's and the defect's at charges of +1, 0 and −1, and also as the trapped hole distorts it. The elements' energies are our DFT code's too, as the chemical potentials are. The structures, the spins, the orbitals that decide which states count and the relaxation that follows a capture are VASP's. So are r²SCAN's own gap and band edges above.", "No positive state was found to be stable in the gap (though the crossing (+1/0) lies only 0.38 eV inside the valence band).", "At a charge of −1, it has 6 O at 1.84 to 2.24 Å, where Mo had 6 O at 1.74 to 2.24 Å. At a charge of 0, with one unpaired electron and 57% of the atoms' spin on two Ag and two O, it has 6 O at 1.86 to 2.20 Å, where Mo had 6 O at 1.74 to 2.24 Å.", "At a charge of +1 it or the atoms near it can rearrange, but the best such structure that was found misses being stable by 0.38 eV where it comes nearest: it has 6 O at 1.92 to 2.00 Å, where Mo had 4 O at 1.74 to 1.93 Å, and lies 0.4 Å off the site, and one O atom has moved 0.9 Å off its site.", "By these energies the crystal can't form from O₂ at 1000 K and 1 bar (−1.10 eV for O), so the growth that needs the least of that gas is taken, whether or not it is the best.", "The following capture's numbers are only for information, and aren't settled, since its level may in truth be shallow. At a charge of 0 the defect can capture an electron from the conduction-band bottom, which frees 2.11 eV. The atoms then move, by 2.7 amu^½ Å in mass-weighted distance, and give 0.36 eV to phonons, so the emission peaks at 1.76 eV. Of that relaxation, 0.17 eV is the correction for the cell's size, mostly for the ions' polarisation beyond it. The motion and its forces are only those within the cell. By the forces that set off that motion, the phonons' mean energy is 58 meV, and so the Huang–Rhys factor is 6.1. That makes the band 0.34 eV wide at half its height in the cold, and 0.38 eV at 300 K. The two states' parabolas cross 2.2 eV up, which is the classical barrier to capture without light. Any error in HSE06's gap passes into these energies.", "With the Fermi level less than 0.78 eV below the conduction-band bottom its energy is below zero, so it would form until it had pushed the Fermi level back.", "The depth of the level (0/−1) is nearly all the valence-band top's move to HSE06's and the size correction, so it may in truth be shallow. Only the nearest neighbours are listed, so longer bonds may be left out. In such a compound of Mo, HSE06's gap may be too wide as well as too narrow, and the levels' depths err with it. The edges' error also passes into the formation energies of charged states, and of those with a shallow or localised carrier.", "Another form of this crystal is 2 meV per atom lower, so this one may be unstable to a distortion that this supercell can't hold."]}, "run_times": {"this_property": ["Our DFT code, r²SCAN single point (22 atoms, 36 k-points): 15 s on 4 vCPUs (AMD EPYC).", "Our DFT code, HSE06 single point with band energies (22 atoms, 36 k-points, bands at 2 k-points): 2.8 min on 16 vCPUs (AMD EPYC).", "Our DFT code, r²SCAN single point with band energies (22 atoms, 64 k-points, bands at 4 k-points): 10 s on 16 vCPUs (AMD EPYC).", "Our DFT code, r²SCAN DFPT Γ-point phonons, permittivity and Born charges with their ground state (22 atoms, 64 k-points, further k-points of its own for the field's response): 92 s on 16 vCPUs (AMD EPYC).", "pydefect, finite-size charge corrections, 21 runs: 2 to 4 s each on 4 vCPUs, summing to 66 s.", "Our DFT code, r²SCAN single point, 5 runs (88 atoms, 1 k-point): from 24 s (charged cell) to 89 s (spin-polarised) on 4 vCPUs (Intel Xeon), summing to 3.9 min.", "Our DFT code, r²SCAN single point with band energies (22 atoms, 64 k-points, bands at 14 k-points): 48 s on 4 vCPUs (Intel Xeon).", "Its runs, timed or not, include those on the perfect crystal, and any on an element, but not those behind its hull of competing phases."]}}